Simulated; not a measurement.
{"formula": "Mg5Ga", "space_group": "Amm2", "property": "electric field gradients and quadrupole couplings", "method": {"name": "r²SCAN", "program": "dft", "known_error": "In our tests on 74 crystals, 83 quadrupole couplings of various elements lay typically 10% from the measured ones, and within 25% four times in five, though small ones can be far off."}, "notes": ["The gradients are for atoms at rest. Vzz is the tensor's principal value of largest size. A coupling is the size of eQVzz/h, for the isotope's tabulated quadrupole moment Q (Stone, IAEA, INDC(NDS)-0833, 2021). A site's number counts its element's sites in the structure's order."], "caution": "Some of these results are doubtful; see the notes after them.", "values": {"sites": {"Mg1": {"Vzz_1e21_V_per_m2": -0.37, "asymmetry": 0.6, "isotope": "25Mg", "quadrupole_coupling_size_MHz": 1.79, "highest_NQR_line_MHz": 0.507}, "Mg2": {"Vzz_1e21_V_per_m2": -0.16, "asymmetry": 0.42, "isotope": "25Mg", "quadrupole_coupling_size_MHz": 0.759, "highest_NQR_line_MHz": 0.221}, "Mg3": {"Vzz_1e21_V_per_m2": -0.33, "asymmetry": 0.8, "isotope": "25Mg", "quadrupole_coupling_size_MHz": 1.61, "highest_NQR_line_MHz": 0.439}, "Mg4": {"Vzz_1e21_V_per_m2": 0.14, "asymmetry": 0.65, "isotope": "25Mg", "quadrupole_coupling_size_MHz": 0.652, "highest_NQR_line_MHz": 0.183}, "Mg5": {"Vzz_1e21_V_per_m2": -0.17, "asymmetry": 0.93, "isotope": "25Mg", "quadrupole_coupling_size_MHz": 0.824, "highest_NQR_line_MHz": 0.22}, "Ga": {"Vzz_1e21_V_per_m2": 3.57, "asymmetry": 0.32, "Vzz_axis": "along b (towards a neighbouring Ga)", "isotope": "69Ga", "quadrupole_coupling_size_MHz": 14.7, "highest_NQR_line_MHz": 7.5}}}, "structure": {"cell": {"a": 5.022, "b": 3.177, "c": 15.904}, "sites": [["Mg", "2a", 0, 0, 0], ["Mg", "2a", 0, 0, 0.3283], ["Mg", "2a", 0, 0, 0.6611], ["Mg", "2b", 0.5, 0, 0.2098], ["Mg", "2b", 0.5, 0, 0.8888], ["Ga", "2b", 0.5, 0, 0.5505]], "relaxed_in": "r²SCAN", "starting_structure": "a calculated one from the Alexandria database"}, "ground_state": {"method": "r²SCAN", "program": "dft", "energy_above_hull_meV_per_atom": 53, "magnetic_order": "none"}, "notes_on_the_results": {"notes": ["By Löwdin's projections, Ga's p orbital along the axis of Vzz holds 0.85 electrons, and the two across it 1.22 each on average. These counts move charge from anions to cations, so they compare only between sites with like neighbours, and to about 0.03 electron. In our tests such counts followed large changes of a gradient, but not always those of about 10%.", "At Mg1, Mg2, Mg3, Mg4 and Mg5, a coarser mesh of k-points may change the gradient by up to a quarter, or by 0.04 × 10²¹ V/m² where it is small.", "Where the asymmetry is near 1, Vzz's sign and axis say little."]}, "run_times": {"this_property": ["r²SCAN single point with electric field gradients (6 atoms, 3,200 k-points): 18 s on 16 vCPUs (AMD EPYC).", "r²SCAN single point with electric field gradients (6 atoms, 1,440 k-points): 29 s on 4 vCPUs (AMD EPYC).", "r²SCAN single point (6 atoms, 864 k-points): 28 s on 4 vCPUs (AMD EPYC).", "Together these used 8.6 vCPU-minutes."]}}